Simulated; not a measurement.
{"formula": "Nb3Ru3Pd2", "space_group": "Pmmm", "property": "orbital make-up of the electronic states", "method": {"name": "r²SCAN, with Löwdin's projections of the states", "program": "our DFT code", "known_error": "In our tests on 61 crystals, our DFT code and VASP agreed within 0.05 eV on a centre and 1 point on a share nine times in ten, but another choice of orbitals often changes a share by 10 to 60% of itself, and typically moves a centre by 0.1 eV, or by 0.3 for an early metal's d and 0.7 for a metal's p."}, "notes": ["Our DFT code projects the states on free atoms' orbitals, made orthogonal by Löwdin's method, and our own script averages over energy, so counts and shares are approximate.", "A shell's centre is the mean energy of the middle 80% of its filled states, over all its element's atoms, and its marks are the means around their 10% and 90% points. Its count includes its share of the bonds, so a formally empty shell has one too.", "Energies are from the Fermi level, and states are counted down to −12 eV, or −17 for Nb 4d. A shell may have gaps between its marks, so its centre is a mean and needn't be a level. Weight in a distant band can pull a mark far out, and the centre too.", "Densities of states are of both spins, and are converged to about 5%, except beside narrow peaks and in dips. Those at the Fermi level are averaged over about 0.1 eV, so beside a steep edge they take in its tail.", "The rest of the states lies in shells that aren't named, such as most elements' outer s, or in no orbital, as between the atoms. Most metals' empty p shells aren't projected on, so their neighbours' counts and shares take in part of that weight."], "structure": {"cell": {"a": 3.886, "b": 3.936, "c": 8.02}, "sites": [["Nb", "1a", 0, 0, 0], ["Nb", "2r", 0, 0.5, 0.2733], ["Ru", "1c", 0, 0, 0.5], ["Ru", "1f", 0.5, 0.5, 0], ["Ru", "1h", 0.5, 0.5, 0.5], ["Pd", "2s", 0.5, 0, 0.2564]], "relaxed_in": "r²SCAN", "starting_structure": "a calculated one from the Alexandria database"}, "values": {"filled_shells": {"Nb 4d": {"electrons_per_atom": 4.1, "centre_eV": -2.73, "lower_mark_eV": -5.2, "upper_mark_eV": -0.5}, "Ru 4d": {"electrons_per_atom": 7.3, "centre_eV": -2.69, "lower_mark_eV": -5.1, "upper_mark_eV": -0.9}, "Pd 4d": {"electrons_per_atom": 9.1, "centre_eV": -4.02, "lower_mark_eV": -5.3, "upper_mark_eV": -1.8}}, "states_at_the_fermi_level_per_eV_per_atom": 0.78, "mean_states_per_eV_per_atom_in_ranges_from_the_fermi_level": {"−1.5 to 0 eV": 0.9, "−0.3 to 0 eV": 0.76, "0 to 0.3 eV": 0.77, "0 to 1.5 eV": 0.78}, "shares_at_the_fermi_level_percent": {"Nb 4d": 46, "Ru 4d": 36, "Pd 4d": 8, "the rest": 10}, "states_at_the_fermi_level_per_eV_per_atom_of_its_element": {"Nb 4d": 0.96, "Ru 4d": 0.74, "Pd 4d": 0.26}}, "ground_state": {"method": "r²SCAN", "program": "our DFT code", "energy_above_hull_meV_per_atom": 99, "magnetic_order": "none"}, "notes_on_the_results": {"notes": ["Within 1.5 eV of the Fermi level the density of states, per eV and atom and averaged over about 0.1 eV, is highest (1.22) at the lower end of that range. Within 1.5 eV of the Fermi level it is lowest (0.60) at −0.45 eV."]}, "run_times": {"this_property": ["Our DFT code, r²SCAN single point with density of states (8 atoms, 405 k-points, 2,312-point k-mesh for the density of states): 15 s on 16 vCPUs (AMD EPYC)."]}}